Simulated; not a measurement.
{"formula": "Cd3BeS4", "space_group": "I-42m", "property": "refractive index and optical absorption", "method": {"name": "r²SCAN by independent particles, moved to HSE06's gap, without excitons, local fields, phonons or spin–orbit coupling", "program": "dft", "known_error": "In our tests on 54 crystals with direct gaps over 1.2 eV, it missed the refractive index measured below the gap by 3% on average, while Abbe numbers were about a quarter too high, and absorption near the edge was often only half the measured."}, "notes": ["The onsets share the error of HSE06's gap. In our tests on 150 semiconductors to which it gave 1 to 4 eV, HSE06 missed the measured gap by 0.3 eV on average, and was up to about 1 eV too narrow in ionic ones.", "The remaining notes are on the crystal's structure and ground state.", "The gap in r²SCAN is typically 20 to 30% too narrow, by our tests."], "values": {"refractive_index_at_long_wavelengths": 2.3, "electronic_permittivity": 5.28, "refractive_index_at_589_nm": 2.42, "refractive_index_at_589_nm_by_polarisation": {"across c": 2.43, "along c": 2.41}, "birefringence_at_long_wavelengths": 0.014, "birefringence_at_589_nm": 0.02, "abbe_number": null, "onset_of_direct_absorption_at_1_per_μm_eV": 2.74, "onset_above_band_gap_eV": 0.04, "onset_of_direct_absorption_at_10_per_μm_eV": 3.87, "direct_absorption_at_589_nm_per_μm": 0, "efficiency_of_an_ideal_solar_cell_0.5_μm_thick_by_direct_absorption_percent": 7.9}, "structure": {"cell": {"a": 5.632, "c": 11.123}, "sites": [["Cd", "2a", 0, 0, 0], ["Cd", "4d", 0, 0.5, 0.25], ["Be", "2b", 0, 0, 0.5], ["S", "8i", 0.2183, 0.2183, 0.3887]], "relaxed_in": "r²SCAN", "starting_structure": "a calculated one from the Alexandria database"}, "ground_state": {"method": "r²SCAN", "program": "dft", "energy_above_hull_meV_per_atom": 32, "magnetic_order": "none"}, "notes_on_the_results": {"notes": ["Every transition is moved up by 0.56 eV, which makes the least direct gap 2.70 eV, as in HSE06. That is also its band gap.", "The transition across r²SCAN's least direct gap, at Γ, is allowed: its Kane energy 2|p|²/m is 5.7 eV, as a mean over polarisations (8.6 across c and 0.00 along c). That is summed over the 2 transitions within about 0.03 eV of the lowest. Another strong transition lies only 0.12 eV higher, and isn't counted.", "Some polarisation reaches 1 per μm at 2.72 eV, and at 2.83 eV all of them do, a spread of 0.11 eV. By axis, it is first reached at 2.72 eV across c and 2.83 eV along c.", "Up to 10 eV, the mean ε₂, smoothed, has a peak of 8.9 at 6.8 eV.", "The mean index rises by 0.1228 from 656 to 486 nm, for an Abbe number of 11.6, which doesn't count, since the crystal absorbs at or near those wavelengths.", "Sunlight (AM1.5G) offers 4.0 mA/cm² above the band gap of 2.70 eV, of which a film 500 nm thick on a mirror, with no reflection at its front, absorbs 3.6. With only the radiative loss of a perfect absorber with that gap, a film's efficiency would be 7.9%."]}, "run_times": {"this_property": ["HSE06 single point with band energies (8 atoms, 75 k-points, bands at 2 k-points): 24 s on 16 vCPUs (AMD EPYC).", "r²SCAN single point with independent-particle optics, 2 runs (8 atoms, 5×5×5 k-mesh): 9 s (1 k-point for the optics, 14 empty bands) and 72 s (34 empty bands) on 4 vCPUs (AMD EPYC).", "Together these used 12 vCPU-minutes."]}}